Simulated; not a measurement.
{"formula": "BaCa2F7", "space_group": "C2/m", "property": "magnetic ordering temperature, exchange couplings and magnons", "method": {"name": "r²SCAN fit to collinear orders' energies, with a classical Monte Carlo", "program": "The DFT code and UppASD 6.0.2", "known_error": "Our tests had too few crystals with such spins to give its error."}, "notes": ["The couplings are from the energies of collinear orders, with the relaxed crystal held. 14 runs were made, in cells of up to 40 atoms. The k-meshes have 36 to 80 points.", "The Curie–Weiss temperature is much rougher than an ordering temperature, and can have the wrong sign where couplings compete.", "A coupling's neighbours are the number of such pairs that an atom of its first site has, on average.", "With the same couplings, quantum spins S would have mean-field and Curie–Weiss temperatures (S + 1)/S times as large as these classical ones.", "An element's sites are numbered as they come in the structure.", "The remaining notes are on the crystal's structure and ground state.", "Where the moments lie on non-metals, the gap in r²SCAN can be far narrower than a hybrid functional's.", "r²SCAN can choose the wrong magnetic order, or give one to a crystal that really has none."], "caution": "Some of these results are doubtful; see the notes after them.", "values": {"curie_temperature_K": 5.2, "mean_field_temperature_K": 7.3, "curie_weiss_temperature_K": 7.3, "model_keeps_the_order": true, "magnon_bandwidth_meV": 7.6, "spin_wave_stiffness_meV_Å2": 17, "exchange_stiffness_pJ_per_m": 0.05, "mean_spins_with_what_they_induce_μB": {"F1": 1.0}, "chief_couplings": [{"pair": "F1–F1", "distance_Å": 3.95, "neighbours": 2, "J_meV": 0.47}, {"pair": "F1–F1", "distance_Å": 5.64, "neighbours": 4, "J_meV": 0.2}, {"pair": "F1–F1", "distance_Å": 9.3, "neighbours": 4, "J_meV": 0.05}]}, "structure": {"cell": {"a": 18.167, "b": 4.026, "c": 3.948, "beta": 99.65}, "sites": [["Ba", "2a", 0, 0, 0], ["Ca", "4i", 0.3252, 0, 0.3082], ["F", "2d", 0, 0.5, 0.5], ["F", "4i", 0.1099, 0, 0.6461], ["F", "4i", 0.2571, 0, 0.7551], ["F", "4i", 0.4046, 0, 0.8411]], "relaxed_in": "r²SCAN", "starting_structure": "a calculated one from the Alexandria database"}, "ground_state": {"method": "r²SCAN", "program": "dft", "energy_above_hull_meV_per_atom": 52, "magnetic_order": "ferromagnetic"}, "notes_on_the_results": {"notes": ["No d or f shell in it has a moment of over 0.25 μB, so the model takes the atoms with the largest moments for its spins. Such moments needn't act as rigid spins, so its temperatures may be far off.", "They are fitted to E = −Σ J e·e over pairs of unit vectors, so a positive J favours parallel spins. There are 5 couplings, out to 9.3 Å, which take in those of longer bonds. Of the couplings, 2 are too small to tell from none, and taken as none. The fit misses the energies by 0.09 meV per spin, where those energies span 1.9 meV per spin. So large a misfit could hide weak couplings that matter, so the results are rough.", "All of one atom's couplings add up to: F1 +1.90 meV.", "In the model this order is stable against every small turn, so no spiral, canting or other order lies lower.", "The magnons are from linear spin-wave theory without anisotropy. Their stiffness is the geometric mean of three principal values that run from 13 to 28 meV Å².", "The remaining notes are on the crystal's structure and ground state.", "The crystal's relaxation began in space group I4/mmm with 10 atoms in the primitive cell, and didn't keep that symmetry."]}, "run_times": {"this_property": ["r²SCAN single point, 14 runs (spin-polarised): from 11 s (20 atoms, 80 k-points) to 53 s (40 atoms, 40 k-points) on 16 vCPUs (AMD EPYC), summing to 5.6 min.", "UppASD, classical Heisenberg Monte Carlo temperature scan with the model's ground state and spin waves (2 spins and 10 couplings per cell, supercells of some thousands of spins): 17 s on 16 vCPUs (Intel Xeon).", "Together these used 94 vCPU-minutes."]}}